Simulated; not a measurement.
{"material": "HfO2, as a (001) film at -1% biaxial strain", "series": ["Fluorite oxides, in a cell of 32 formula units, as a (001) film at -1% strain: the host changes", "HfO2, in a cell of 32 formula units, as a (001) film: the strain changes", "HfO2, in a cell of 32 formula units, as a film at -1% strain: the film's plane changes"], "method": "Plane-wave PAW DFT in our DFT code, with static nuclei, in a neutral periodic cell of 32 formula units, Hf32O64. Structures were searched with the learned potential PET-MAD, which also proposed the steps, and relaxed on r²SCAN+rVV10's forces at the k-point (¼, ¼, ¼). Values in r²SCAN, PBEsol and LDA are each relaxed again in that functional, on its own lattice, and HSE06's are single points on the r²SCAN+rVV10 structures. Energies, gaps and charges are taken on four k-points that include Γ, after a search for lower electronic states, which also tries spin in the main method, and in the others if the gap is narrow. A gap is between the last filled and the first empty level there, a defect's included. The smooth cutoff is centred at 570 eV, or 510 eV in HSE06. The film is a bulk cell with no surfaces, whose plane is held at this strain from the same composition's stress-free polar phase (positive is tensile). It can stretch and shear out of that plane. The polar phase's long axis is a, its polar and spacer layers alternate along b, and its polar axis is c. Space groups are those of the pure oxides. The starting state was tested for a plateau by relaxing its atoms further, towards 0.001 eV/Å, and then its cell if they moved, and any fall of over 0.5 meV per formula unit was kept. The reversed states and any minimum on a route weren't tested so. The RPA (with screening to 400 eV) is a single point on r²SCAN's orbitals, with the r²SCAN+rVV10 structures folded back to their small cells (4×4×4 k-points for 12 atoms). Coordinations are Hoppe's effective ones, with their weighted bond lengths. Uniform reversal is a climbing elastic band on which the rows of anions along c are held in step, as is the ions' net shift along a and b. The atoms are otherwise free. A barrier is its top over the starting state. That top wasn't tested for a second unstable direction, so a lower way may lie beside it. The polarisation is half the charge that a reversal moves along c, by Berry phases. Those phases, and the images' and the reversed state's energies, are at (¼, ¼, ¼). The steepest slope is the field along c at which the band's own path would run downhill throughout. Nothing is relaxed in a field, so it only estimates the intrinsic coercive field. Real films switch by nuclei and moving walls, at lower fields. The free path holds no atoms, and its barrier depends on the cell's size. It was searched with PET-MAD, on which its way between the saddles rests. The other methods have only the saddle that is highest in the main one.", "known_errors": ["The checks against measurements give mean differences, for r²SCAN+rVV10 unless another method is named. Our marks were set beforehand. A value's is in brackets, and changes between compositions or stresses have to be within 50% of their size, with 80% going the right way.", "The polarisation by the tetragonal route, against spontaneous ones inferred from Y-doped HfO2 films: 12% off on 3 values (mark 20%). This met our marks.", "That polarisation, against √3 times the remanent one of (111) HfO2 films with Ce, Y or Zr: 2.1 times as large on 5 values (mark 20%); the changes are 46% off; 2 of 2 go the right way. This missed our marks. A remanent value counts only the part of a film that is polar and switches.", "The steepest slope of a uniform reversal's energy against its polarisation, on the route where it's least, against the coercive fields along c of (111) HfO2 films with Ce, Y or Zr: 7.7 times as large on 5 values (mark 50%). This missed our marks. Films switch by nuclei and moving walls.", "Barriers have no measured values. Other dopants weren't checked, nor the effects of vacancies or strain.", "VASP's r²SCAN+rVV10 differs by 4% on 22 barriers (of 74 meV per formula unit on average).", "In undoped crystals, on 24 barriers (of 106 meV per formula unit on average), the differences from the RPA are 5% for r²SCAN+rVV10, 7% for r²SCAN, 5% for PBEsol, 9% for LDA and 12% for HSE06.", "The free path is searched twice, the second time harder, and the lower sound one is kept. ", "Our DFT code warns that the Berry phases' mesh is coarse, but 2×2×4 k-points changed 15 polarisations by 0.3% at most.", "Another quasi-random arrangement of the dopants changed 48 uniform barriers by 11% on average, and 37 meV per formula unit at most."], "starting_state": {"r²SCAN+rVV10": {"a_b_c_A": [5.179, 4.968, 5.075], "volume_per_cation_site_A3": 32.65, "by_element": {"Hf": {"coordination": 6.8, "bond_A": 2.124, "bader_charge_e": 2.73}, "O": {"coordination": 3.4, "bond_A": 2.122, "bader_charge_e": -1.36}}, "mean_anion_shifts_from_fluorite_A": {"tetragonal_along_a": 0.344, "polar_along_c": 0.294, "antipolar_along_c": 0.293}, "mean_stress_in_the_plane_GPa": -5.1}, "gap_eV": {"r²SCAN+rVV10": 4.99, "HSE06": 6.16}}, "uniform_reversal": {"by the tetragonal structure": {"motion": "The threefold oxygens go back through their fluorite sites, and the same layers end polar.", "barrier_meV_per_formula_unit": {"r²SCAN+rVV10": 89.5, "r²SCAN": 88.6, "PBEsol": 82.8, "LDA": 81.5, "HSE06": 82.4, "RPA@r²SCAN": 86.8}, "polarisation_uC_per_cm2": {"r²SCAN+rVV10": 57.2, "r²SCAN": 55.4, "PBEsol": 57.5, "LDA": 59.6}, "steepest_slope_as_a_field_there_and_back_MV_per_cm": {"r²SCAN+rVV10": [20.0, 19.9], "r²SCAN": [20.0, 19.7], "PBEsol": [18.6, 18.4], "LDA": [19.7, 19.7]}, "reversed_state's_energy_meV_per_formula_unit": {"r²SCAN+rVV10": 0.0, "r²SCAN": 0.0, "PBEsol": 0.0, "LDA": 0.0}, "r²SCAN+rVV10": {"tetragonal_minimum": "yes", "anions'_mean_travel_against_the_cations_A": 0.588, "effective_charge_of_an_anion_over_that_travel_e": -1.98, "images": {"charge_switched_uC_per_cm2": [0.0, 7.1, 14.2, 22.1, 29.8, 36.1, 57.5, 78.4, 84.6, 92.5, 100.3, 107.5, 114.5], "energy_meV_per_formula_unit": [0.0, 11.1, 38.0, 67.7, 85.8, 89.5, 82.7, 89.5, 86.0, 67.7, 38.0, 11.2, 0.0], "largest_force_left_eV_per_A": 0.03}}, "top": {"r²SCAN+rVV10": {"a_b_c_A": [5.179, 4.968, 5.083], "volume_per_cation_site_A3": 32.7, "by_element": {"Hf": {"coordination": 6.4, "bond_A": 2.12, "bader_charge_e": 2.74}, "O": {"coordination": 3.2, "bond_A": 2.12, "bader_charge_e": -1.37}}, "mean_anion_shifts_from_fluorite_A": {"tetragonal_along_a": 0.28, "polar_along_c": 0.099, "antipolar_along_c": 0.063}, "mean_stress_in_the_plane_GPa": -5.4}, "gap_eV": {"r²SCAN+rVV10": 5.25, "HSE06": 6.43}}}, "with the layers changing roles": {"motion": "The spacer layers turn polar as the polar ones turn into spacers. Halfway is the Pbcn structure, or the tetragonal one where the antipolar shift vanishes.", "barrier_meV_per_formula_unit": {"r²SCAN+rVV10": 89.5, "r²SCAN": 88.6, "PBEsol": 82.8, "LDA": 81.5, "HSE06": 82.4, "RPA@r²SCAN": 86.6}, "polarisation_uC_per_cm2": {"r²SCAN+rVV10": 57.2, "r²SCAN": 55.4, "PBEsol": 57.5, "LDA": 59.6}, "steepest_slope_as_a_field_there_and_back_MV_per_cm": {"r²SCAN+rVV10": [20.4, 20.3], "r²SCAN": [20.3, 20.3], "PBEsol": [19.7, 19.5], "LDA": [19.5, 19.6]}, "reversed_state's_energy_meV_per_formula_unit": {"r²SCAN+rVV10": 0.0, "r²SCAN": 0.0, "PBEsol": 0.0, "LDA": 0.0}, "antipolar_shift_near_halfway_A": {"r²SCAN+rVV10": 0.0, "r²SCAN": 0.0, "PBEsol": 0.0, "LDA": 0.0}, "r²SCAN+rVV10": {"anions'_mean_travel_against_the_cations_A": 0.588, "effective_charge_of_an_anion_over_that_travel_e": -1.98, "images": {"charge_switched_uC_per_cm2": [0.0, 8.2, 16.3, 25.1, 36.3, 44.3, 61.6, 78.3, 83.3, 90.6, 98.6, 106.4, 114.5], "energy_meV_per_formula_unit": [0.0, 14.6, 46.7, 77.0, 89.5, 86.5, 83.1, 89.5, 87.4, 74.3, 45.7, 14.6, 0.0], "largest_force_left_eV_per_A": 0.04}}, "top": {"r²SCAN+rVV10": {"a_b_c_A": [5.179, 4.968, 5.083], "volume_per_cation_site_A3": 32.7, "by_element": {"Hf": {"coordination": 6.5, "bond_A": 2.121, "bader_charge_e": 2.74}, "O": {"coordination": 3.2, "bond_A": 2.12, "bader_charge_e": -1.37}}, "mean_anion_shifts_from_fluorite_A": {"tetragonal_along_a": 0.279, "polar_along_c": -0.098, "antipolar_along_c": 0.062}, "mean_stress_in_the_plane_GPa": -5.3}, "gap_eV": {"r²SCAN+rVV10": 5.25, "HSE06": 6.43}}}, "across the cation planes": {"motion": "The threefold oxygens go on through a plane of cations, by the Pbcm structure. That moves charge the opposite way to the other two routes.", "barrier_meV_per_formula_unit": {"r²SCAN+rVV10": 168.9, "r²SCAN": 180.6, "PBEsol": 172.0, "LDA": 172.0, "HSE06": 197.2, "RPA@r²SCAN": 183.4}, "polarisation_uC_per_cm2": {"r²SCAN+rVV10": 67.3, "r²SCAN": 68.4, "PBEsol": 67.2, "LDA": 67.2}, "steepest_slope_as_a_field_there_and_back_MV_per_cm": {"r²SCAN+rVV10": [18.1, 18.1], "r²SCAN": [18.8, 18.8], "PBEsol": [18.5, 18.5], "LDA": [19.1, 19.2]}, "reversed_state's_energy_meV_per_formula_unit": {"r²SCAN+rVV10": 0.0, "r²SCAN": 0.0, "PBEsol": 0.0, "LDA": 0.0}, "r²SCAN+rVV10": {"anions'_mean_travel_against_the_cations_A": 0.681, "effective_charge_of_an_anion_over_that_travel_e": -2.01, "images": {"charge_switched_uC_per_cm2": [0.0, 8.3, 19.9, 34.9, 51.1, 67.2, 83.6, 99.7, 114.7, 126.3, 134.6], "energy_meV_per_formula_unit": [0.0, 12.0, 48.9, 103.8, 151.0, 168.7, 150.7, 103.3, 48.4, 11.8, 0.0], "largest_force_left_eV_per_A": 0.03}}, "top": {"r²SCAN+rVV10": {"a_b_c_A": [5.179, 4.968, 4.975], "volume_per_cation_site_A3": 32.0, "by_element": {"Hf": {"coordination": 6.0, "bond_A": 2.1, "bader_charge_e": 2.72}, "O": {"coordination": 3.0, "bond_A": 2.086, "bader_charge_e": -1.36}}, "mean_anion_shifts_from_fluorite_A": {"tetragonal_along_a": 0.37, "polar_along_c": 0.622, "antipolar_along_c": 0.622}, "mean_stress_in_the_plane_GPa": -4.7}, "gap_eV": {"r²SCAN+rVV10": 4.87, "HSE06": 5.87}}}}, "easiest_uniform_route": {"r²SCAN+rVV10": "by the tetragonal structure or with the layers changing roles (within 2 meV)", "r²SCAN": "by the tetragonal structure or with the layers changing roles (within 2 meV)", "PBEsol": "by the tetragonal structure or with the layers changing roles (within 2 meV)", "LDA": "by the tetragonal structure or with the layers changing roles (within 2 meV)", "HSE06": "by the tetragonal structure or with the layers changing roles (within 2 meV)", "RPA@r²SCAN": "with the layers changing roles or by the tetragonal structure (within 2 meV)"}, "lowest_free_path_found": {"search": "PET-MAD relaxed 14 paths, towards 3 reversed states. The one that was kept, by its r²SCAN+rVV10 top, began as the route across the cation planes, taken by single rows of oxygen. It has 8 high summits in PET-MAD, of which r²SCAN+rVV10 refined 4.", "barrier_meV_per_formula_unit": {"r²SCAN+rVV10": 35.9, "r²SCAN": 35.7, "PBEsol": 32.8, "LDA": 35.6, "HSE06": 38.0}, "PET-MAD": {"deepest_well_on_the_way_under_both_polar_states_meV_per_formula_unit": 21}, "r²SCAN+rVV10": {"barrier_eV_per_cell": 1.15, "barrier_over_the_lowest_uniform_one": 0.4, "rows_of_oxygen_at_the_top": {"under a fifth of the way": 4, "on their way": 4, "over four fifths of the way": 0}}, "top": {"r²SCAN+rVV10": {"a_b_c_A": [5.179, 4.968, 5.094], "angles_deg": [87.4, 90.0, 90.0], "volume_per_cation_site_A3": 32.74, "by_element": {"Hf": {"coordination": 6.7, "bond_A": 2.12, "bader_charge_e": 2.73}, "O": {"coordination": 3.4, "bond_A": 2.117, "bader_charge_e": -1.36}}, "mean_anion_shifts_from_fluorite_A": {"tetragonal_along_a": 0.338, "polar_along_c": 0.418, "antipolar_along_c": 0.42}, "mean_stress_in_the_plane_GPa": -4.5}, "gap_eV": {"r²SCAN+rVV10": 5.06, "HSE06": 6.22}}}, "changes": {"from": "HfO2, as a (001) film at 0% biaxial strain", "the barrier to uniform reversal by the tetragonal structure, in meV per formula unit": {"r²SCAN+rVV10": 0.9, "r²SCAN": 1.5, "PBEsol": -0.1, "LDA": -1.7, "HSE06": -0.9, "RPA@r²SCAN": -1.4, "methods_agree_on_the_sign": "too close to tell"}, "the barrier to uniform reversal with the layers changing roles, in meV per formula unit": {"r²SCAN+rVV10": 0.9, "r²SCAN": 1.5, "PBEsol": -0.1, "LDA": -1.7, "HSE06": -0.8, "RPA@r²SCAN": -1.8, "methods_agree_on_the_sign": "too close to tell"}, "the barrier to uniform reversal across the cation planes, in meV per formula unit": {"r²SCAN+rVV10": -1.0, "r²SCAN": -3.7, "PBEsol": -0.6, "LDA": 3.3, "HSE06": -4.8, "RPA@r²SCAN": 1.9, "methods_agree_on_the_sign": "no"}, "the barrier on the lowest free path found, in meV per formula unit": {"r²SCAN+rVV10": -2.3, "r²SCAN": -2.8, "PBEsol": -2.0, "LDA": -1.4, "HSE06": -2.7, "methods_agree_on_the_sign": "too close to tell"}, "the polarisation that reverses by the tetragonal structure, in μC/cm²": {"r²SCAN+rVV10": 3.2, "r²SCAN": 3.3, "PBEsol": 3.1, "LDA": 2.8, "methods_agree_on_the_sign": "yes"}, "the polarisation that reverses across the cation planes, in μC/cm²": {"r²SCAN+rVV10": -0.8, "r²SCAN": -0.9, "PBEsol": -0.5, "LDA": -0.2, "methods_agree_on_the_sign": "too close to tell"}}, "r²SCAN+rVV10_structure_at_the_top_by_the_tetragonal_structure": {"cell_A": [[10.357, 0.0, 0.0], [0.0, 9.937, 0.0], [-0.004, -0.002, 10.167]], "fractional_positions": {"Hf": "0.0049 0.0020 0.0128; 0.0049 0.0020 0.5128; 0.9951 0.2480 0.2628; 0.9951 0.2480 0.7628; 0.0049 0.5020 0.0128; 0.0049 0.5020 0.5128; 0.9951 0.7480 0.2629; 0.9951 0.7480 0.7629; 0.2451 0.0018 0.2628; 0.2451 0.0018 0.7628; 0.2549 0.2479 0.0128; 0.2549 0.2479 0.5128; 0.2451 0.5019 0.2628; 0.2451 0.5019 0.7628; 0.2549 0.7479 0.0128; 0.2549 0.7479 0.5128; 0.5049 0.0019 0.0128; 0.5049 0.0019 0.5128; 0.4951 0.2480 0.2628; 0.4951 0.2480 0.7628; 0.5049 0.5019 0.0128; 0.5049 0.5019 0.5128; 0.4951 0.7480 0.2628; 0.4951 0.7480 0.7628; 0.7451 0.0019 0.2629; 0.7451 0.0019 0.7629; 0.7549 0.2479 0.0129; 0.7549 0.2479 0.5129; 0.7451 0.5019 0.2629; 0.7451 0.5019 0.7629; 0.7549 0.7480 0.0129; 0.7549 0.7480 0.5129", "O": "0.1474 0.1320 0.1415; 0.1026 0.1320 0.3915; 0.1474 0.1320 0.6415; 0.1026 0.1320 0.8915; 0.0932 0.3852 0.1538; 0.1567 0.3853 0.4038; 0.0932 0.3852 0.6538; 0.1567 0.3853 0.9038; 0.1474 0.6320 0.1415; 0.1026 0.6320 0.3915; 0.1474 0.6320 0.6415; 0.1026 0.6320 0.8915; 0.0932 0.8852 0.1538; 0.1567 0.8853 0.4038; 0.0932 0.8852 0.6538; 0.1567 0.8853 0.9038; 0.3973 0.1180 0.1413; 0.3527 0.1181 0.3913; 0.3973 0.1180 0.6413; 0.3527 0.1181 0.8913; 0.3433 0.3648 0.1537; 0.4067 0.3648 0.4036; 0.3433 0.3648 0.6537; 0.4067 0.3648 0.9036; 0.3973 0.6180 0.1412; 0.3527 0.6181 0.3912; 0.3973 0.6180 0.6412; 0.3527 0.6181 0.8912; 0.3433 0.8648 0.1536; 0.4067 0.8648 0.4036; 0.3433 0.8648 0.6536; 0.4067 0.8648 0.9036; 0.6474 0.1320 0.1415; 0.6026 0.1320 0.3915; 0.6474 0.1320 0.6415; 0.6026 0.1320 0.8915; 0.5932 0.3853 0.1538; 0.6567 0.3853 0.4038; 0.5932 0.3853 0.6538; 0.6567 0.3853 0.9038; 0.6474 0.6320 0.1415; 0.6026 0.6320 0.3915; 0.6474 0.6320 0.6415; 0.6026 0.6320 0.8915; 0.5932 0.8852 0.1538; 0.6567 0.8853 0.4038; 0.5932 0.8852 0.6538; 0.6567 0.8853 0.9038; 0.8973 0.1180 0.1414; 0.8527 0.1180 0.3914; 0.8973 0.1180 0.6414; 0.8527 0.1180 0.8914; 0.8433 0.3648 0.1538; 0.9067 0.3648 0.4037; 0.8433 0.3648 0.6538; 0.9067 0.3648 0.9037; 0.8974 0.6180 0.1414; 0.8527 0.6180 0.3914; 0.8974 0.6180 0.6414; 0.8527 0.6180 0.8914; 0.8433 0.8648 0.1538; 0.9067 0.8648 0.4037; 0.8433 0.8648 0.6538; 0.9067 0.8648 0.9037"}}, "run_times": ["tighter r²SCAN+rVV10 relaxations of the phases in our DFT code, 7 runs (96 atoms): 50 to 285 s each on 8 vCPUs (AMD EPYC, Intel Xeon).", "one route's r²SCAN+rVV10 relaxations and elastic bands in our DFT code, with starts and steps from PET-MAD, 3 runs (96 atoms): 740 to 967 s each on 4 vCPUs (AMD EPYC).", "a search for paths with PET-MAD, and its r²SCAN+rVV10 saddles in our DFT code (96 atoms): 853 s on 8 vCPUs (AMD EPYC).", "a search for paths with PET-MAD, and its r²SCAN+rVV10 saddles in our DFT code (96 atoms): 1,267 s on 16 vCPUs (AMD EPYC).", "r²SCAN+rVV10 single points in our DFT code, with a search for lower electronic states and Bader charges (96 atoms): 1,858 s on 8 vCPUs (AMD EPYC).", "the phases, bands and saddle relaxed again in r²SCAN, in our DFT code, with steps from PET-MAD (96 atoms): 2,711 s on 4 vCPUs (AMD EPYC).", "tighter r²SCAN relaxations of the phases in our DFT code (96 atoms): 231 s on 8 vCPUs (AMD EPYC).", "r²SCAN single points in our DFT code, with a search for lower electronic states (96 atoms): 686 s on 8 vCPUs (AMD EPYC).", "the phases, bands and saddle relaxed again in PBEsol, in our DFT code, with steps from PET-MAD (96 atoms): 1,448 s on 4 vCPUs (AMD EPYC).", "tighter PBEsol relaxations of the phases in our DFT code (96 atoms): 634 s on 8 vCPUs (Intel Xeon).", "PBEsol single points in our DFT code, with a search for lower electronic states (96 atoms): 202 s on 8 vCPUs (AMD EPYC).", "the phases, bands and saddle relaxed again in LDA, in our DFT code, with steps from PET-MAD (96 atoms): 1,952 s on 4 vCPUs (AMD EPYC).", "tighter LDA relaxations of the phases in our DFT code (96 atoms): 151 s on 8 vCPUs (AMD EPYC).", "LDA single points in our DFT code, with a search for lower electronic states (96 atoms): 161 s on 8 vCPUs (AMD EPYC).", "HSE06 single points in our DFT code, with a search for lower electronic states (96 atoms): 81 s on one H200.", "single point with r²SCAN, then the RPA, in our DFT code, 7 runs (12 atoms): 15 to 22 s each on one H200.", "single point with r²SCAN, then the RPA, in our DFT code (12 atoms): 19 s on one H100.", "r²SCAN+rVV10 single points in our DFT code, with a search for lower electronic states and Berry phases (96 atoms): 1,692 s on 8 vCPUs (AMD EPYC).", "r²SCAN single points in our DFT code, with a search for lower electronic states and Berry phases (96 atoms): 1,662 s on 8 vCPUs (AMD EPYC).", "PBEsol single points in our DFT code, with a search for lower electronic states and Berry phases (96 atoms): 411 s on 8 vCPUs (AMD EPYC).", "LDA single points in our DFT code, with a search for lower electronic states and Berry phases (96 atoms): 378 s on 8 vCPUs (AMD EPYC)."]}